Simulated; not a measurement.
{"material": "CuAl₂ on 4H-SiC(000-1)", "family": "contacts to silicon carbide", "design": {"semiconductor": "4H-SiC", "face": "(000-1)", "contact": "CuAl2"}, "name": "CuAl₂ on 4H-SiC(000-1)", "semiconductor": "4H-SiC", "semiconductor_face": "(000-1)", "contact": "CuAl2", "contact_structure": "relaxed from COD 9012196", "contact_space_group": "I4/mcm", "spin": "none, so any magnetic order is left out", "terminating_element": null, "segregated_element": null, "method": "Periodic cells of alternating semiconductor and contact, each with two interfaces and its own orientation of the contact, which takes the strain. The learned potential PET-MAD chose each cell's endings and arrangement. Our DFT code then relaxed all but the semiconductor's middle in r²SCAN (PAW, 480 eV). A barrier joins r²SCAN's Fermi level to the bulk's HSE06 band edges through the electrostatic potential in that middle, with spin–orbit coupling in the valence edge. It is the named face's, and the interface energy is the mean of that face's and the opposite one's. The interface energy is against the bulk semiconductor and the strained contact, whose strain energy is the learned potential's, at the chemical potentials given, which are in the middle of any range that is left free, and against the pure element for any added atoms. That with no reservoir has each cell at the potentials that favour it least, of those that the two crystals allow. A relaxation has settled once its forces are under 0.12 eV/Å and the next step promises under 0.03 eV, or once they are under 0.35 eV/Å and two steps have gained under 0.03 eV.", "check_against_measurements": {"summary": "This method failed its comparison with measurements on such contacts. Against 8 published barriers of cleanly laid or reacted contacts on bare 6H-SiC, it was 0.39 eV off (root mean square), and 0.18 eV too high on average. Seven more, on oxygen-covered 3C-SiC, were 0.71 eV too low. Over all 15, the difference between two contacts was 0.51 eV off, which is worse than the 0.41 eV of predicting none, and had the right sign in only 12 of 23 pairs that differ by 0.2 eV or more. Most compounds, and interface energies, are unchecked. The calculated gaps are 0.11 to 0.14 eV under the measured ones in Hara's thesis (Kyoto University). So these values are this method's, and aren't known to be a real contact's.", "properties": {}}, "notes": ["on this polar face the barrier is rough, as the potential's slope in the semiconductor's middle is followed in a straight line to the face", "every interface is clean and at 0 K; the search lets the outer 3 to 4 Å of each crystal mix, which for a reactive metal can take up most or all of the contact, as that may be only 11 Å thick", "the search is short and can miss the lowest arrangement, and the barriers have no image lowering or band bending", "the k-mesh is shifted to leave out the zone's centre, so states at a band's very edge aren't sampled; a negative barrier means that the Fermi level lies in the band, and its size is rough", "VASP supplied the band edges' small steps from the k-mesh to the true extrema, and the spin–orbit shift", "the search could add or remove outer atoms, so the element that meets the contact needn't be the one that usually ends this face"], "electron_barrier_eV": 2.31, "hole_barrier_eV": 0.83, "hse06_band_gap_eV": 3.14, "interface_energy_J_per_m2": 1.45, "interface_energy_with_no_reservoir_J_per_m2": 1.51, "values_are": "means over the cells", "cells_without_a_result": 0, "barrier_standard_error_eV": 0.19, "barrier_standard_error_is": "from the 0.27 eV by which such a contact's cells usually scatter", "chemical_potentials_against_the_elements_eV": {"Si": -0.36, "C": -0.36, "Cu": -0.24, "Al": -0.12}, "cells": [{"contact_face": "(110)", "contact_strains_percent": [-2.1, -4.0], "area_angstrom2": 57.4, "formula": "C64Al39Cu18Si63", "electron_barrier_eV": 2.19, "hole_barrier_eV": 0.95, "interface_energy_J_per_m2": 1.46, "rough_electron_barrier_at_the_opposite_face_eV": 1.42, "k_mesh": [4, 4, 1], "largest_force_eV_per_angstrom": 0.07, "relaxation_settled": true, "thickest_mixed_layer_angstrom": 0.0, "contact_atoms": 57, "contact_atoms_over_3.6_angstrom_from_the_semiconductors": 42, "structure_from_the_learned_potential": {"lattice_angstrom": [[6.152, 5.327, 0.0], [-7.689, 2.664, 0.0], [1.806, 1.104, 37.523]], "species": ["Al", "Al", "Al", "Cu", "Cu", "Cu", "Cu", "Cu", "Cu", "Al", "Al", "Al", "Al", "Al", "Al", "Al", "Al", "C", "Si", "Si", "Si", "Si", "Si", "Si", "Si", "C", "C", "C", "C", "C", "C", "C", "Si", "Si", "Si", "Si", "Si", "Si", "Si", "C", "C", "C", "C", "C", "C", "C", "Si", "Si", "Si", "Si", "Si", "Si", "Si", "C", "C", "C", "C", "C", "C", "C", "Si", "Si", "Si", "Si", "Si", "Si", "Si", "C", "C", "C", "C", "C", "C", "C", "Si", "Si", "Si", "Si", "Si", "Si", "Si", "C", "C", "C", "C", "C", "C", "C", "Si", "Si", "Si", "Si", "Si", "Si", "Si", "C", "C", "C", "C", "C", "C", "C", "Si", "Si", "Si", "Si", "Si", "Si", "Si", "C", "C", "C", "C", "C", "C", "C", "Si", "Si", "Si", "Si", "Si", "Si", "Si", "C", "C", "C", "C", "C", "C", "C", "Si", "Si", "Si", "Si", "Si", "Si", "Si", "C", "C", "C", "C", "C", "C", "C", "Al", "Al", "Al", "Al", "Al", "Al", "Al", "Cu", "Cu", "Cu", "Cu", "Cu", "Cu", "Al", "Al", "Al", "Al", "Al", "Al", "Al", "Al", "Al", "Al", "Al", "Al", "Cu", "Cu", "Cu", "Cu", "Cu", "Cu", "Al", "Al", "Al", "Al", "Al", "Al", "Al", "Al", "Al"], "cartesian_positions_angstrom": [[3.386, 5.192, -15.861], [-5.898, 3.44, -15.637], [-1.154, 4.237, -15.64], [-3.521, 3.87, -14.987], [-0.486, 6.518, -14.817], [2.676, 3.011, -14.83], [-2.084, 2.018, -14.769], [1.176, 4.79, -14.738], [-0.557, 0.261, -14.662], [-4.441, 1.776, -13.941], [0.289, 2.526, -13.953], [-2.672, 5.905, -13.877], [3.345, 5.154, -13.092], [-0.306, 4.985, -12.822], [-6.706, 2.683, -12.694], [-2.593, 3.231, -12.63], [-4.907, 4.836, -12.567], [-4.655, 2.853, -12.254], [3.087, 5.324, -10.456], [-4.626, 2.674, -10.41], [-7.659, 2.662, -10.403], [-0.002, 5.324, -10.4], [-1.559, 2.679, -10.404], [1.566, 2.656, -10.384], [-3.105, 5.325, -10.388], [-1.53, 0.89, -9.815], [1.546, 6.216, -9.809], [0.003, 3.537, -9.798], [-1.552, 6.206, -9.779], [3.079, 3.582, -9.735], [-3.095, 3.556, -9.733], [-6.142, 3.552, -9.72], [-1.536, 0.892, -7.895], [1.542, 6.213, -7.895], [0.0, 3.547, -7.885], [-1.542, 6.214, -7.878], [-6.149, 3.557, -7.853], [3.08, 3.562, -7.856], [-3.079, 3.56, -7.855], [-3.076, 1.773, -7.264], [0.004, 7.098, -7.261], [1.533, 4.443, -7.26], [4.62, 4.45, -7.253], [-1.534, 4.44, -7.255], [-0.006, 1.778, -7.254], [-4.614, 4.449, -7.235], [-0.002, 1.777, -5.354], [1.536, 4.442, -5.357], [-4.613, 4.445, -5.346], [4.617, 4.445, -5.354], [-3.075, 1.774, -5.359], [-1.535, 4.44, -5.354], [0.003, 7.101, -5.358], [-6.152, 3.55, -4.725], [3.077, 3.558, -4.723], [-3.074, 3.551, -4.725], [-1.536, 6.216, -4.725], [-1.538, 0.89, -4.723], [0.002, 3.552, -4.724], [1.539, 6.216, -4.725], [-6.152, 3.552, -2.832], [3.076, 3.552, -2.832], [-3.076, 3.552, -2.832], [-1.538, 6.215, -2.832], [-1.538, 0.888, -2.832], [0.0, 3.552, -2.832], [1.538, 6.215, -2.832], [-4.614, 2.664, -2.209], [-3.076, 5.327, -2.209], [-1.538, 2.664, -2.209], [0.0, 5.327, -2.209], [0.0, 0.0, -2.209], [1.538, 2.664, -2.209], [3.076, 5.327, -2.209], [-4.614, 2.664, -0.315], [-3.076, 5.327, -0.315], [-1.538, 2.664, -0.315], [0.0, 5.327, -0.315], [0.0, 0.0, -0.315], [1.538, 2.664, -0.315], [3.076, 5.327, -0.315], [-6.152, 3.552, 0.315], [3.076, 3.552, 0.315], [-3.076, 3.552, 0.315], [-1.538, 6.215, 0.315], [-1.538, 0.888, 0.315], [0.0, 3.552, 0.315], [1.538, 6.215, 0.315], [-6.152, 3.552, 2.203], [3.076, 3.552, 2.203], [-3.076, 3.552, 2.203], [-1.538, 6.215, 2.203], [-1.538, 0.888, 2.203], [0.0, 3.552, 2.203], [1.538, 6.215, 2.203], [0.0, 1.776, 2.826], [1.538, 4.44, 2.826], [-4.614, 4.44, 2.826], [4.614, 4.44, 2.826], [-3.076, 1.776, 2.826], [-1.538, 4.44, 2.826], [0.0, 7.103, 2.826], [0.0, 1.775, 4.725], [1.538, 4.438, 4.727], [-4.612, 4.44, 4.727], [4.613, 4.44, 4.727], [-3.076, 1.776, 4.725], [-1.537, 4.439, 4.725], [-0.0, 7.103, 4.728], [-6.151, 3.553, 5.353], [3.076, 3.551, 5.358], [-3.074, 3.551, 5.354], [-1.541, 6.213, 5.354], [-1.539, 0.889, 5.352], [-0.001, 3.548, 5.352], [1.54, 6.213, 5.352], [-3.074, 3.547, 7.251], [-1.538, 0.889, 7.249], [-0.004, 3.544, 7.25], [-6.15, 3.553, 7.25], [1.543, 6.209, 7.25], [-1.543, 6.211, 7.252], [3.073, 3.551, 7.259], [0.0, 5.318, 7.849], [-4.61, 2.66, 7.856], [-0.001, 0.002, 7.855], [-3.085, 5.319, 7.873], [1.533, 2.665, 7.875], [3.085, 5.328, 7.878], [-1.54, 2.659, 7.883], [-0.0, 5.314, 9.748], [-4.606, 2.654, 9.758], [-7.685, 2.666, 9.756], [-3.091, 5.32, 9.788], [1.524, 2.666, 9.791], [3.089, 5.342, 9.798], [-1.533, 2.652, 9.808], [-1.545, 6.208, 10.305], [-6.136, 3.545, 10.342], [1.533, 6.214, 10.346], [-0.014, 3.552, 10.4], [3.062, 3.56, 10.386], [-3.079, 3.538, 10.403], [-1.51, 0.884, 10.432], [-1.411, 6.301, 12.249], [-6.001, 3.349, 12.3], [1.278, 6.071, 12.322], [2.852, 3.772, 12.332], [-3.083, 3.51, 12.39], [-0.096, 3.695, 12.426], [-1.177, 0.811, 12.454], [0.646, 1.942, 14.001], [3.026, 5.882, 13.962], [4.585, 4.106, 14.006], [-4.452, 4.732, 14.016], [-1.724, 4.796, 14.048], [-4.607, 2.397, 14.08], [-1.799, 2.478, 14.605], [-0.856, 7.352, 14.762], [1.832, 3.926, 14.829], [-3.075, 5.371, 16.137], [0.03, 1.782, 16.387], [1.535, 6.302, 16.103], [4.173, 5.396, 16.176], [-0.479, 4.507, 16.193], [-5.127, 3.675, 16.18], [-0.973, 7.174, 17.481], [2.08, 3.622, 17.537], [-2.513, 2.738, 17.394], [-1.763, 4.964, 18.298], [1.361, 1.411, 18.417], [2.839, 5.844, 18.3], [4.376, 4.05, 18.339], [-0.207, 3.21, 18.394], [-4.81, 2.296, 18.314], [-4.034, 4.495, 19.218], [-1.0, 0.961, 19.038], [0.55, 5.429, 19.197], [-1.538, 3.588, 20.488], [-6.097, 2.736, 20.557], [3.109, 4.489, 20.55], [-1.957, 6.346, 20.464], [1.089, 2.763, 20.599], [-3.533, 1.836, 20.509]]}, "structure_relaxed_in_r2scan": {"lattice_angstrom": [[6.152, 5.327, 0.0], [-7.689, 2.664, 0.0], [1.796, 1.188, 37.541]], "species": ["Al", "Al", "Al", "Cu", "Cu", "Cu", "Cu", "Cu", "Cu", "Al", "Al", "Al", "Al", "Al", "Al", "Al", "Al", "C", "Si", "Si", "Si", "Si", "Si", "Si", "Si", "C", "C", "C", "C", "C", "C", "C", "Si", "Si", "Si", "Si", "Si", "Si", "Si", "C", "C", "C", "C", "C", "C", "C", "Si", "Si", "Si", "Si", "Si", "Si", "Si", "C", "C", "C", "C", "C", "C", "C", "Si", "Si", "Si", "Si", "Si", "Si", "Si", "C", "C", "C", "C", "C", "C", "C", "Si", "Si", "Si", "Si", "Si", "Si", "Si", "C", "C", "C", "C", "C", "C", "C", "Si", "Si", "Si", "Si", "Si", "Si", "Si", "C", "C", "C", "C", "C", "C", "C", "Si", "Si", "Si", "Si", "Si", "Si", "Si", "C", "C", "C", "C", "C", "C", "C", "Si", "Si", "Si", "Si", "Si", "Si", "Si", "C", "C", "C", "C", "C", "C", "C", "Si", "Si", "Si", "Si", "Si", "Si", "Si", "C", "C", "C", "C", "C", "C", "C", "Al", "Al", "Al", "Al", "Al", "Al", "Al", "Cu", "Cu", "Cu", "Cu", "Cu", "Cu", "Al", "Al", "Al", "Al", "Al", "Al", "Al", "Al", "Al", "Al", "Al", "Al", "Cu", "Cu", "Cu", "Cu", "Cu", "Cu", "Al", "Al", "Al", "Al", "Al", "Al", "Al", "Al", "Al"], "cartesian_positions_angstrom": [[3.356, 5.169, -15.894], [-5.92, 3.416, -15.597], [-1.186, 4.22, -15.631], [-3.512, 3.864, -14.979], [-0.541, 6.473, -14.8], [2.692, 3.001, -14.84], [-2.118, 1.963, -14.782], [1.172, 4.782, -14.775], [-0.634, 0.17, -14.652], [-4.479, 1.776, -13.955], [0.257, 2.484, -13.968], [-2.685, 5.826, -13.61], [3.29, 5.158, -13.092], [-0.233, 4.93, -12.812], [-6.74, 2.633, -12.705], [-2.59, 3.135, -12.67], [-5.027, 4.814, -12.589], [-4.675, 2.858, -12.251], [3.089, 5.334, -10.464], [-4.628, 2.68, -10.394], [-7.643, 2.676, -10.395], [0.007, 5.333, -10.404], [-1.56, 2.687, -10.411], [1.579, 2.669, -10.376], [-3.082, 5.353, -10.376], [-1.524, 0.897, -9.82], [1.554, 6.225, -9.803], [0.007, 3.545, -9.8], [-1.534, 6.222, -9.768], [3.096, 3.594, -9.742], [-3.092, 3.577, -9.747], [-6.134, 3.569, -9.706], [-1.53, 0.897, -7.897], [1.548, 6.22, -7.894], [0.006, 3.551, -7.885], [-1.535, 6.222, -7.87], [-6.144, 3.565, -7.846], [3.09, 3.574, -7.855], [-3.076, 3.572, -7.859], [-3.069, 1.784, -7.267], [0.01, 7.106, -7.255], [1.539, 4.449, -7.26], [4.626, 4.457, -7.248], [-1.529, 4.446, -7.256], [-0.001, 1.784, -7.251], [-4.607, 4.46, -7.234], [-0.001, 1.782, -5.353], [1.539, 4.446, -5.356], [-4.609, 4.449, -5.344], [4.62, 4.449, -5.35], [-3.072, 1.779, -5.359], [-1.533, 4.443, -5.354], [0.005, 7.105, -5.354], [-6.15, 3.556, -4.727], [3.079, 3.561, -4.724], [-3.072, 3.554, -4.727], [-1.534, 6.218, -4.726], [-1.537, 0.894, -4.724], [0.003, 3.556, -4.725], [1.542, 6.219, -4.727], [-6.152, 3.552, -2.832], [3.076, 3.552, -2.832], [-3.076, 3.552, -2.832], [-1.538, 6.215, -2.832], [-1.538, 0.888, -2.832], [0.0, 3.552, -2.832], [1.538, 6.215, -2.832], [-4.614, 2.664, -2.209], [-3.076, 5.327, -2.209], [-1.538, 2.664, -2.209], [0.0, 5.327, -2.209], [0.0, 0.0, -2.209], [1.538, 2.664, -2.209], [3.076, 5.327, -2.209], [-4.614, 2.664, -0.315], [-3.076, 5.327, -0.315], [-1.538, 2.664, -0.315], [0.0, 5.327, -0.315], [0.0, 0.0, -0.315], [1.538, 2.664, -0.315], [3.076, 5.327, -0.315], [-6.152, 3.552, 0.315], [3.076, 3.552, 0.315], [-3.076, 3.552, 0.315], [-1.538, 6.215, 0.315], [-1.538, 0.888, 0.315], [0.0, 3.552, 0.315], [1.538, 6.215, 0.315], [-6.152, 3.552, 2.203], [3.076, 3.552, 2.203], [-3.076, 3.552, 2.203], [-1.538, 6.215, 2.203], [-1.538, 0.888, 2.203], [0.0, 3.552, 2.203], [1.538, 6.215, 2.203], [0.0, 1.776, 2.826], [1.538, 4.44, 2.826], [-4.614, 4.44, 2.826], [4.614, 4.44, 2.826], [-3.076, 1.776, 2.826], [-1.538, 4.44, 2.826], [0.0, 7.103, 2.826], [0.001, 1.773, 4.721], [1.539, 4.436, 4.724], [-4.611, 4.438, 4.725], [4.613, 4.437, 4.724], [-3.074, 1.774, 4.722], [-1.536, 4.437, 4.722], [0.001, 7.101, 4.725], [-6.15, 3.551, 5.349], [3.076, 3.549, 5.357], [-3.072, 3.549, 5.352], [-1.539, 6.212, 5.351], [-1.537, 0.886, 5.349], [0.0, 3.546, 5.349], [1.541, 6.211, 5.35], [-3.071, 3.545, 7.245], [-1.534, 0.886, 7.24], [-0.0, 3.54, 7.24], [-6.147, 3.551, 7.24], [1.545, 6.207, 7.241], [-1.541, 6.208, 7.243], [3.077, 3.547, 7.253], [0.001, 5.315, 7.843], [-4.608, 2.657, 7.849], [0.003, -0.002, 7.85], [-3.081, 5.317, 7.878], [1.537, 2.662, 7.872], [3.089, 5.325, 7.872], [-1.536, 2.655, 7.875], [0.005, 5.309, 9.733], [-4.602, 2.648, 9.741], [-7.68, 2.663, 9.743], [-3.084, 5.313, 9.788], [1.53, 2.663, 9.779], [3.094, 5.335, 9.782], [-1.526, 2.648, 9.787], [-1.534, 6.211, 10.315], [-6.131, 3.54, 10.34], [1.536, 6.206, 10.33], [-0.007, 3.547, 10.399], [3.065, 3.554, 10.39], [-3.072, 3.528, 10.392], [-1.505, 0.881, 10.423], [-1.409, 6.275, 12.254], [-6.005, 3.383, 12.285], [1.292, 6.08, 12.289], [2.879, 3.794, 12.331], [-3.071, 3.44, 12.358], [-0.092, 3.685, 12.411], [-1.211, 0.813, 12.434], [0.663, 1.93, 14.036], [3.012, 5.864, 13.961], [4.599, 4.106, 14.005], [-4.408, 4.708, 13.973], [-1.741, 4.77, 14.038], [-4.64, 2.386, 14.052], [-1.816, 2.468, 14.611], [-0.854, 7.267, 14.787], [1.952, 3.853, 14.898], [-3.076, 5.369, 16.122], [0.03, 1.811, 16.402], [1.544, 6.313, 16.092], [4.176, 5.401, 16.177], [-0.489, 4.537, 16.189], [-5.127, 3.676, 16.156], [-1.006, 7.196, 17.519], [2.062, 3.656, 17.592], [-2.495, 2.743, 17.402], [-1.8, 4.978, 18.312], [1.373, 1.435, 18.402], [2.824, 5.877, 18.309], [4.337, 4.07, 18.384], [-0.214, 3.24, 18.415], [-4.81, 2.323, 18.318], [-4.05, 4.509, 19.278], [-0.995, 0.977, 19.012], [0.532, 5.458, 19.189], [-1.566, 3.632, 20.514], [-6.137, 2.754, 20.551], [3.055, 4.525, 20.576], [-1.981, 6.37, 20.464], [1.068, 2.778, 20.633], [-3.567, 1.879, 20.528]]}}, {"contact_face": "(110)", "contact_strains_percent": [-3.9, -5.8], "area_angstrom2": 73.7, "formula": "C81Al50Cu24Si81", "electron_barrier_eV": 2.43, "hole_barrier_eV": 0.71, "interface_energy_J_per_m2": 1.44, "rough_electron_barrier_at_the_opposite_face_eV": 1.16, "k_mesh": [4, 4, 1], "largest_force_eV_per_angstrom": 0.098, "relaxation_settled": true, "thickest_mixed_layer_angstrom": 0.0, "contact_atoms": 74, "contact_atoms_over_3.6_angstrom_from_the_semiconductors": 54, "structure_from_the_learned_potential": {"lattice_angstrom": [[9.227, 0.0, 0.0], [4.614, 7.991, 0.0], [0.993, -1.297, 37.316]], "species": ["Al", "Al", "Al", "Al", "Cu", "Cu", "Cu", "Cu", "Cu", "Cu", "Cu", "Al", "Al", "Al", "Al", "Cu", "Cu", "Al", "Al", "Al", "Al", "Al", "Al", "Si", "Si", "Si", "Si", "Si", "Si", "Si", "Si", "Si", "C", "C", "C", "C", "C", "C", "C", "C", "C", "Si", "Si", "Si", "Si", "Si", "Si", "Si", "Si", "Si", "C", "C", "C", "C", "C", "C", "C", "C", "C", "Si", "Si", "Si", "Si", "Si", "Si", "Si", "Si", "Si", "C", "C", "C", "C", "C", "C", "C", "C", "C", "Si", "Si", "Si", "Si", "Si", "Si", "Si", "Si", "Si", "C", "C", "C", "C", "C", "C", "C", "C", "C", "Si", "Si", "Si", "Si", "Si", "Si", "Si", "Si", "Si", "C", "C", "C", "C", "C", "C", "C", "C", "C", "Si", "Si", "Si", "Si", "Si", "Si", "Si", "Si", "Si", "C", "C", "C", "C", "C", "C", "C", "C", "C", "Si", "Si", "Si", "Si", "Si", "Si", "Si", "Si", "Si", "C", "C", "C", "C", "C", "C", "C", "C", "C", "Si", "Si", "Si", "Si", "Si", "Si", "Si", "Si", "Si", "C", "C", "C", "C", "C", "C", "C", "C", "C", "Si", "Si", "Si", "Si", "Si", "Si", "Si", "Si", "Si", "C", "C", "C", "C", "C", "C", "C", "C", "C", "Al", "Al", "Al", "Al", "Al", "Al", "Al", "Al", "Al", "Cu", "Cu", "Cu", "Cu", "Cu", "Cu", "Cu", "Al", "Al", "Al", "Al", "Al", "Al", "Al", "Al", "Al", "Al", "Al", "Al", "Al", "Al", "Al", "Cu", "Cu", "Cu", "Cu", "Cu", "Cu", "Cu", "Cu", "Al", "Al", "Al", "Al", "Al", "Al", "Al", "Al", "Al", "Al", "Al", "Al"], "cartesian_positions_angstrom": [[6.621, 0.287, -15.622], [4.173, 4.188, -15.557], [1.88, 0.268, -15.492], [8.838, 3.7, -15.228], [4.342, 0.219, -14.828], [10.084, 6.163, -14.819], [6.482, 4.003, -14.808], [5.217, 6.212, -14.71], [3.138, 2.188, -14.597], [8.81, 0.567, -14.658], [11.163, 4.147, -14.545], [7.662, 6.134, -14.244], [5.427, 2.153, -13.414], [12.282, 6.07, -13.29], [10.139, 2.209, -13.193], [7.729, 3.123, -12.888], [10.319, 7.653, -12.817], [9.61, 4.928, -12.756], [5.476, 7.528, -12.717], [3.274, 0.574, -12.712], [5.636, 4.791, -12.688], [3.134, 3.474, -12.418], [7.755, 0.788, -12.413], [7.702, 2.716, -10.478], [10.711, 7.963, -10.448], [10.748, 2.656, -10.435], [12.302, 5.36, -10.436], [4.636, 2.649, -10.403], [9.256, 5.322, -10.379], [6.137, 5.332, -10.369], [4.635, 7.971, -10.359], [3.078, 0.022, -10.355], [7.673, 0.898, -9.838], [3.08, 3.561, -9.806], [7.694, 6.219, -9.802], [6.159, 3.543, -9.769], [9.234, 3.544, -9.767], [10.778, 6.219, -9.753], [1.537, 0.901, -9.755], [4.622, 0.897, -9.74], [4.601, 6.21, -9.742], [7.682, 0.895, -7.897], [9.23, 3.547, -7.874], [3.078, 3.557, -7.878], [7.692, 6.219, -7.879], [6.154, 3.548, -7.87], [10.773, 6.219, -7.864], [4.618, 0.895, -7.854], [1.536, 0.897, -7.857], [4.606, 6.215, -7.853], [7.691, 4.442, -7.265], [10.767, 4.44, -7.259], [9.218, 1.774, -7.26], [9.228, 7.105, -7.257], [6.153, 7.105, -7.26], [12.302, 7.116, -7.255], [4.614, 4.437, -7.255], [6.157, 1.778, -7.252], [3.076, 1.784, -7.253], [6.155, 1.778, -5.351], [7.69, 4.442, -5.358], [9.226, 7.104, -5.353], [9.222, 1.777, -5.355], [10.766, 4.44, -5.355], [12.302, 7.11, -5.352], [3.076, 1.78, -5.35], [4.613, 4.439, -5.352], [6.154, 7.105, -5.354], [7.689, 0.89, -4.721], [9.227, 3.553, -4.728], [10.765, 6.217, -4.726], [1.536, 0.89, -4.727], [3.075, 3.554, -4.723], [4.614, 6.217, -4.727], [4.615, 0.89, -4.726], [6.153, 3.554, -4.726], [7.689, 6.216, -4.725], [7.69, 0.888, -2.832], [9.227, 3.552, -2.832], [10.765, 6.215, -2.832], [1.538, 0.888, -2.832], [3.076, 3.552, -2.832], [4.614, 6.215, -2.832], [4.614, 0.888, -2.832], [6.152, 3.552, -2.832], [7.69, 6.215, -2.832], [0.0, 0.0, -2.209], [1.538, 2.664, -2.209], [3.076, 5.327, -2.209], [3.076, 0.0, -2.209], [4.614, 2.664, -2.209], [6.152, 5.327, -2.209], [6.152, 0.0, -2.209], [7.69, 2.664, -2.209], [9.227, 5.327, -2.209], [0.0, 0.0, -0.315], [1.538, 2.664, -0.315], [3.076, 5.327, -0.315], [3.076, 0.0, -0.315], [4.614, 2.664, -0.315], [6.152, 5.327, -0.315], [6.152, 0.0, -0.315], [7.69, 2.664, -0.315], [9.227, 5.327, -0.315], [7.69, 0.888, 0.315], [9.227, 3.552, 0.315], [10.765, 6.215, 0.315], [1.538, 0.888, 0.315], [3.076, 3.552, 0.315], [4.614, 6.215, 0.315], [4.614, 0.888, 0.315], [6.152, 3.552, 0.315], [7.69, 6.215, 0.315], [7.69, 0.888, 2.203], [9.227, 3.552, 2.203], [10.765, 6.215, 2.203], [1.538, 0.888, 2.203], [3.076, 3.552, 2.203], [4.614, 6.215, 2.203], [4.614, 0.888, 2.203], [6.152, 3.552, 2.203], [7.69, 6.215, 2.203], [6.152, 1.776, 2.826], [7.69, 4.44, 2.826], [9.227, 7.103, 2.826], [9.227, 1.776, 2.826], [10.765, 4.44, 2.826], [12.303, 7.103, 2.826], [3.076, 1.776, 2.826], [4.614, 4.44, 2.826], [6.152, 7.103, 2.826], [6.152, 1.777, 4.728], [7.689, 4.438, 4.727], [9.227, 7.101, 4.726], [9.229, 1.776, 4.727], [10.762, 4.44, 4.727], [12.304, 7.103, 4.73], [3.075, 1.774, 4.724], [4.615, 4.437, 4.727], [6.151, 7.104, 4.726], [7.691, 0.89, 5.353], [9.224, 3.55, 5.356], [10.764, 6.215, 5.358], [1.538, 0.886, 5.354], [3.074, 3.55, 5.344], [4.616, 6.213, 5.354], [4.613, 0.885, 5.348], [6.154, 3.552, 5.36], [7.687, 6.213, 5.351], [3.072, 3.546, 7.237], [4.614, 0.884, 7.243], [7.686, 6.21, 7.248], [7.695, 0.892, 7.252], [4.619, 6.21, 7.253], [1.535, 0.883, 7.254], [9.22, 3.55, 7.258], [10.762, 6.214, 7.26], [6.156, 3.549, 7.264], [3.081, 5.318, 7.849], [4.608, 2.66, 7.85], [7.692, 7.982, 7.856], [10.76, 2.664, 7.855], [6.159, 0.009, 7.86], [13.836, 7.984, 7.872], [9.215, 5.326, 7.877], [6.156, 5.326, 7.888], [7.691, 2.659, 7.894], [3.084, 5.304, 9.749], [4.604, 2.658, 9.749], [7.693, 7.981, 9.764], [10.758, 2.664, 9.762], [6.168, 0.024, 9.766], [4.615, 7.984, 9.785], [9.207, 5.325, 9.795], [6.16, 5.316, 9.814], [7.692, 2.665, 9.827], [10.772, 6.22, 10.27], [1.548, 0.878, 10.331], [4.617, 0.882, 10.346], [3.071, 3.542, 10.363], [4.605, 6.198, 10.377], [6.13, 3.535, 10.379], [9.234, 3.563, 10.412], [7.704, 0.882, 10.44], [7.686, 6.228, 10.45], [10.824, 6.296, 12.156], [1.551, 1.032, 12.325], [4.463, 0.987, 12.334], [4.65, 6.153, 12.354], [5.805, 3.355, 12.341], [3.006, 3.307, 12.38], [9.456, 3.36, 12.411], [8.028, 0.959, 12.454], [7.597, 6.514, 12.477], [9.557, 7.128, 13.916], [10.966, 4.743, 13.884], [6.272, 5.091, 13.915], [7.564, 2.913, 13.884], [12.194, 7.019, 13.96], [5.443, 7.566, 14.141], [3.002, 0.824, 14.334], [6.191, 1.095, 14.592], [4.019, 4.68, 14.653], [8.628, 4.947, 14.626], [13.196, 7.504, 16.153], [10.981, 3.49, 15.988], [8.655, 7.494, 16.169], [6.331, 3.557, 15.961], [8.69, 2.233, 15.937], [10.929, 6.174, 15.973], [4.093, 2.217, 16.137], [6.367, 6.218, 16.083], [6.346, 0.907, 17.349], [8.643, 4.877, 17.312], [1.742, 0.882, 16.786], [4.03, 4.852, 17.378], [7.511, 2.901, 18.19], [9.831, 6.873, 18.235], [2.784, 2.804, 18.256], [5.259, 6.931, 18.217], [8.76, 0.963, 18.153], [10.946, 4.848, 18.203], [3.986, 0.856, 18.275], [6.322, 4.871, 18.234], [9.774, 2.925, 19.306], [12.154, 6.902, 19.002], [5.171, 2.867, 19.067], [7.523, 6.837, 19.159], [7.499, 1.556, 20.326], [9.793, 5.517, 20.409], [2.908, 1.557, 20.525], [5.174, 5.597, 20.434], [7.494, 4.239, 20.455], [5.248, 0.237, 20.396], [2.95, 4.242, 20.383], [0.617, 0.249, 20.352]]}, "structure_relaxed_in_r2scan": {"lattice_angstrom": [[9.227, 0.0, 0.0], [4.614, 7.991, 0.0], [1.086, -1.284, 37.343]], "species": ["Al", "Al", "Al", "Al", "Cu", "Cu", "Cu", "Cu", "Cu", "Cu", "Cu", "Al", "Al", "Al", "Al", "Cu", "Cu", "Al", "Al", "Al", "Al", "Al", "Al", "Si", "Si", "Si", "Si", "Si", "Si", "Si", "Si", "Si", "C", "C", "C", "C", "C", "C", "C", "C", "C", "Si", "Si", "Si", "Si", "Si", "Si", "Si", "Si", "Si", "C", "C", "C", "C", "C", "C", "C", "C", "C", "Si", "Si", "Si", "Si", "Si", "Si", "Si", "Si", "Si", "C", "C", "C", "C", "C", "C", "C", "C", "C", "Si", "Si", "Si", "Si", "Si", "Si", "Si", "Si", "Si", "C", "C", "C", "C", "C", "C", "C", "C", "C", "Si", "Si", "Si", "Si", "Si", "Si", "Si", "Si", "Si", "C", "C", "C", "C", "C", "C", "C", "C", "C", "Si", "Si", "Si", "Si", "Si", "Si", "Si", "Si", "Si", "C", "C", "C", "C", "C", "C", "C", "C", "C", "Si", "Si", "Si", "Si", "Si", "Si", "Si", "Si", "Si", "C", "C", "C", "C", "C", "C", "C", "C", "C", "Si", "Si", "Si", "Si", "Si", "Si", "Si", "Si", "Si", "C", "C", "C", "C", "C", "C", "C", "C", "C", "Si", "Si", "Si", "Si", "Si", "Si", "Si", "Si", "Si", "C", "C", "C", "C", "C", "C", "C", "C", "C", "Al", "Al", "Al", "Al", "Al", "Al", "Al", "Al", "Al", "Cu", "Cu", "Cu", "Cu", "Cu", "Cu", "Cu", "Al", "Al", "Al", "Al", "Al", "Al", "Al", "Al", "Al", "Al", "Al", "Al", "Al", "Al", "Al", "Cu", "Cu", "Cu", "Cu", "Cu", "Cu", "Cu", "Cu", "Al", "Al", "Al", "Al", "Al", "Al", "Al", "Al", "Al", "Al", "Al", "Al"], "cartesian_positions_angstrom": [[6.568, 0.252, -15.61], [4.158, 4.141, -15.525], [1.857, 0.219, -15.535], [8.799, 3.813, -15.297], [4.295, 0.213, -14.839], [10.03, 6.168, -14.835], [6.471, 4.006, -14.812], [5.224, 6.173, -14.764], [3.063, 2.162, -14.64], [8.768, 0.404, -14.713], [11.129, 4.15, -14.601], [7.632, 6.141, -14.16], [5.392, 2.166, -13.496], [12.267, 6.101, -13.415], [10.107, 2.196, -13.263], [7.722, 3.179, -12.848], [10.304, 7.666, -12.804], [9.628, 4.917, -12.776], [5.432, 7.519, -12.761], [3.199, 0.591, -12.728], [5.622, 4.815, -12.717], [3.131, 3.489, -12.478], [7.732, 0.83, -12.463], [7.702, 2.718, -10.453], [10.726, 7.968, -10.427], [10.764, 2.651, -10.428], [12.313, 5.35, -10.41], [4.632, 2.661, -10.382], [9.269, 5.316, -10.399], [6.139, 5.327, -10.393], [4.655, 7.97, -10.367], [3.11, 0.038, -10.369], [7.687, 0.896, -9.834], [3.082, 3.56, -9.765], [7.708, 6.219, -9.814], [6.16, 3.548, -9.754], [9.243, 3.541, -9.761], [10.784, 6.222, -9.75], [1.551, 0.897, -9.742], [4.643, 0.907, -9.724], [4.61, 6.212, -9.732], [7.692, 0.892, -7.887], [9.236, 3.545, -7.875], [3.083, 3.556, -7.858], [7.699, 6.217, -7.895], [6.16, 3.547, -7.867], [10.778, 6.22, -7.865], [4.632, 0.897, -7.85], [1.546, 0.894, -7.86], [4.614, 6.214, -7.854], [7.699, 4.443, -7.263], [10.77, 4.442, -7.252], [9.229, 1.773, -7.253], [9.233, 7.104, -7.256], [6.162, 7.102, -7.259], [12.309, 7.113, -7.248], [4.622, 4.438, -7.245], [6.168, 1.778, -7.241], [3.085, 1.781, -7.244], [6.161, 1.776, -5.346], [7.694, 4.442, -5.358], [9.23, 7.103, -5.354], [9.228, 1.775, -5.352], [10.768, 4.44, -5.351], [12.306, 7.109, -5.35], [3.08, 1.779, -5.347], [4.618, 4.439, -5.347], [6.158, 7.102, -5.356], [7.694, 0.889, -4.721], [9.23, 3.552, -4.729], [10.768, 6.217, -4.728], [1.541, 0.888, -4.728], [3.078, 3.554, -4.725], [4.617, 6.217, -4.729], [4.618, 0.888, -4.727], [6.157, 3.553, -4.727], [7.693, 6.216, -4.728], [7.69, 0.888, -2.832], [9.227, 3.552, -2.832], [10.765, 6.215, -2.832], [1.538, 0.888, -2.832], [3.076, 3.552, -2.832], [4.614, 6.215, -2.832], [4.614, 0.888, -2.832], [6.152, 3.552, -2.832], [7.69, 6.215, -2.832], [0.0, 0.0, -2.209], [1.538, 2.664, -2.209], [3.076, 5.327, -2.209], [3.076, 0.0, -2.209], [4.614, 2.664, -2.209], [6.152, 5.327, -2.209], [6.152, 0.0, -2.209], [7.69, 2.664, -2.209], [9.227, 5.327, -2.209], [0.0, 0.0, -0.315], [1.538, 2.664, -0.315], [3.076, 5.327, -0.315], [3.076, 0.0, -0.315], [4.614, 2.664, -0.315], [6.152, 5.327, -0.315], [6.152, 0.0, -0.315], [7.69, 2.664, -0.315], [9.227, 5.327, -0.315], [7.69, 0.888, 0.315], [9.227, 3.552, 0.315], [10.765, 6.215, 0.315], [1.538, 0.888, 0.315], [3.076, 3.552, 0.315], [4.614, 6.215, 0.315], [4.614, 0.888, 0.315], [6.152, 3.552, 0.315], [7.69, 6.215, 0.315], [7.69, 0.888, 2.203], [9.227, 3.552, 2.203], [10.765, 6.215, 2.203], [1.538, 0.888, 2.203], [3.076, 3.552, 2.203], [4.614, 6.215, 2.203], [4.614, 0.888, 2.203], [6.152, 3.552, 2.203], [7.69, 6.215, 2.203], [6.152, 1.776, 2.826], [7.69, 4.44, 2.826], [9.227, 7.103, 2.826], [9.227, 1.776, 2.826], [10.765, 4.44, 2.826], [12.303, 7.103, 2.826], [3.076, 1.776, 2.826], [4.614, 4.44, 2.826], [6.152, 7.103, 2.826], [6.153, 1.775, 4.726], [7.689, 4.438, 4.725], [9.227, 7.1, 4.725], [9.228, 1.775, 4.726], [10.763, 4.439, 4.726], [12.304, 7.102, 4.729], [3.075, 1.772, 4.723], [4.615, 4.437, 4.726], [6.152, 7.101, 4.724], [7.692, 0.888, 5.35], [9.225, 3.55, 5.352], [10.764, 6.214, 5.354], [1.536, 0.885, 5.35], [3.074, 3.548, 5.341], [4.617, 6.213, 5.351], [4.614, 0.885, 5.343], [6.154, 3.551, 5.355], [7.688, 6.212, 5.347], [3.073, 3.546, 7.23], [4.615, 0.883, 7.234], [7.688, 6.209, 7.241], [7.693, 0.89, 7.245], [4.617, 6.209, 7.246], [1.536, 0.882, 7.246], [9.22, 3.549, 7.249], [10.763, 6.214, 7.253], [6.155, 3.549, 7.255], [3.08, 5.317, 7.846], [4.608, 2.658, 7.841], [7.692, 7.981, 7.849], [10.762, 2.663, 7.85], [6.158, 0.01, 7.855], [13.835, 7.983, 7.866], [9.216, 5.324, 7.87], [6.157, 5.326, 7.88], [7.691, 2.658, 7.886], [3.083, 5.304, 9.738], [4.603, 2.657, 9.734], [7.691, 7.979, 9.748], [10.758, 2.662, 9.75], [6.166, 0.019, 9.754], [4.612, 7.983, 9.771], [9.208, 5.321, 9.78], [6.159, 5.315, 9.797], [7.693, 2.663, 9.81], [10.772, 6.218, 10.263], [1.546, 0.874, 10.323], [4.614, 0.88, 10.342], [3.071, 3.542, 10.36], [4.606, 6.197, 10.375], [6.132, 3.534, 10.367], [9.234, 3.56, 10.406], [7.7, 0.882, 10.435], [7.686, 6.225, 10.437], [10.803, 6.271, 12.138], [1.567, 1.017, 12.299], [4.492, 0.982, 12.312], [4.656, 6.169, 12.33], [5.835, 3.357, 12.308], [3.02, 3.315, 12.362], [9.455, 3.38, 12.394], [8.021, 0.972, 12.433], [7.633, 6.496, 12.448], [9.585, 7.117, 13.927], [10.961, 4.747, 13.894], [6.275, 5.093, 13.917], [7.562, 2.916, 13.903], [12.199, 7.038, 13.953], [5.455, 7.548, 14.144], [3.037, 0.803, 14.309], [6.194, 1.092, 14.638], [4.014, 4.751, 14.702], [8.635, 4.946, 14.667], [13.199, 7.539, 16.146], [10.941, 3.526, 16.017], [8.651, 7.508, 16.176], [6.309, 3.576, 15.98], [8.646, 2.258, 16.004], [10.934, 6.2, 15.977], [4.05, 2.235, 16.148], [6.353, 6.222, 16.097], [6.337, 0.911, 17.389], [8.641, 4.874, 17.356], [1.707, 0.898, 16.737], [4.033, 4.852, 17.403], [7.49, 2.895, 18.246], [9.832, 6.883, 18.254], [2.789, 2.823, 18.285], [5.246, 6.926, 18.235], [8.731, 0.947, 18.184], [10.954, 4.871, 18.224], [3.966, 0.86, 18.284], [6.324, 4.869, 18.244], [9.764, 2.925, 19.263], [12.157, 6.901, 19.033], [5.151, 2.869, 19.11], [7.521, 6.831, 19.136], [7.511, 1.532, 20.381], [9.804, 5.515, 20.43], [2.875, 1.538, 20.55], [5.194, 5.565, 20.434], [7.555, 4.236, 20.449], [5.23, 0.244, 20.403], [2.964, 4.219, 20.403], [0.598, 0.241, 20.401]]}}], "notes_on_the_results": {"notes": ["the search could add or remove atoms at the chemical potentials given, as if from a reservoir, and the interface energy includes what that gained; had the two crystals been their only source, with pure elements left over, the same cells would give 1.51 J/m², or less if those elements reacted in turn"]}, "run_times": ["structure search with the learned potential PET-MAD, 2 runs (184 to 236 atoms): 1,195 to 1,733 s each on 16 vCPUs (AMD EPYC).", "r²SCAN relaxation in our DFT code, 2 runs (184 to 236 atoms): 116 to 171 s each on 16 vCPUs (AMD EPYC).", "r²SCAN single point in our DFT code (184 atoms): 632 s on 16 vCPUs (AMD EPYC).", "r²SCAN single point in our DFT code (236 atoms): 452 s on 16 vCPUs (Intel Xeon)."]}